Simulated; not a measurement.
{"formula": "BaY4Al5", "space_group": "P4/mmm", "property": "relaxed structure and formation energy", "method": {"name": "r²SCAN", "program": "dft", "known_error": "On alloys and other crystals with few anions or none in our tests, it missed measured formation enthalpies by 0.05 eV per atom and volumes by 1.5% on average. Its competing phases and elements may have used any of our builds. Put on one zero, their energies agreed within 0.13 meV per atom in nine of ten, but about one magnetic run in fifty ended in another state."}, "notes": ["The hull is built from a list of measured and predicted phases of these elements, in the same method. Most of those were relaxed by a learned potential and then loosely by DFT, which in a few left the potential's cell as it was.", "In our tests the cohesive energies of 22 transition metals missed by 0.4 eV per atom on average, and a compound carries its elements' errors in proportion.", "The states at the Fermi level are averaged over about 0.1 eV.", "A label such as Y1 counts that element's sites, in the structure's order.", "The formation energy is relative to bcc Ba, hcp Y (ferromagnetic in r²SCAN, unlike the real metal; the moments lower that metal by about 40 meV per Y atom) and fcc Al.", "Our list of phases has no other structure of this formula, so none was compared."], "values": {"formation_energy_eV_per_atom": -0.357, "energy_above_hull_meV_per_atom": 105, "cohesive_energy_eV_per_atom": 4.0, "band_gap_eV": 0.0, "states_at_fermi_level_per_eV_per_atom": 0.45, "unenhanced_sommerfeld_coefficient_mJ_per_K2_per_mol_of_atoms": 1.06, "density_g_per_cm3": 4.1, "volume_Å3_per_atom": 25.4, "magnetic_order": "none", "dimensions_of_bonding": 3, "is_polar": false, "nearest_neighbours_Å": {"Y–Al": 3.07, "Ba–Al": 3.57}, "neighbours": {"Ba": "8 Al at 3.57 Å and 4 Ba at 3.70 Å", "Y1": "8 Al (4 at 3.07 and 4 at 3.14 Å) and 5 Y (1 at 3.50 and 4 at 3.70 Å)", "Y2": "8 Al at 3.15 Å and 6 Y (1 at 3.50, 1 at 3.51 and 4 at 3.70 Å)", "Al1": "8 Y at 3.15 Å", "Al2": "4 Y at 3.07 Å, 1 Al at 3.36 Å and 4 Ba at 3.57 Å", "Al3": "8 Y (4 at 3.14 and 4 at 3.15 Å)"}, "lowest_mixture_of_other_formulas": [{"formula": "YAl", "space_group": "Pbcm", "share_of_atoms": 0.6, "formation_energy_eV_per_atom": -0.479, "structure_is_by_analogy": true}, {"formula": "YAl2", "space_group": "Fd-3m", "share_of_atoms": 0.3, "formation_energy_eV_per_atom": -0.581, "structure_is_from": "the Materials Project"}, {"formula": "Ba", "share_of_atoms": 0.1}], "energy_above_that_mixture_meV_per_atom": 105}, "structure": {"cell": {"a": 3.696, "c": 18.595}, "sites": [["Ba", "1a", 0, 0, 0], ["Y", "2g", 0, 0, 0.2173], ["Y", "2g", 0, 0, 0.4056], ["Al", "1d", 0.5, 0.5, 0.5], ["Al", "2h", 0.5, 0.5, 0.1306], ["Al", "2h", 0.5, 0.5, 0.3111]], "relaxed_in": "r²SCAN", "before_relaxation": {"source": "a guess, made by putting other elements into a known structure and scaling its cell", "space_group": "P4/mmm", "cell": {"a": 3.673, "c": 18.525}, "sites": [["Ba", "1a", 0, 0, 0], ["Y", "2g", 0, 0, 0.2101], ["Y", "2g", 0, 0, 0.4039], ["Al", "1d", 0.5, 0.5, 0.5], ["Al", "2h", 0.5, 0.5, 0.118], ["Al", "2h", 0.5, 0.5, 0.3082]]}}, "notes_on_the_results": {"notes": ["DFT reaches this structure both by itself and after a learned potential has taken the relaxation's first steps. No distortion of lower symmetry was looked for, except any that an order of spins or orbitals brings, so the crystal may be unstable against one.", "No lower state came from starting with parallel spins. The first, coarse run had moments, which died in the relaxation."]}, "run_times": {"relaxation_and_ground_state": ["The learned potential PET-MAD, first guess at the structure, which DFT may not use (10 atoms): 14 s on 4 vCPUs (AMD EPYC).", "r²SCAN single point, 6 runs (10 atoms): from 8 s (128 k-points, light settings) to 16 s (128 k-points, spin-polarised, light settings) on 4 vCPUs (AMD EPYC), summing to 83 s.", "r²SCAN relaxation, 2 runs (10 atoms, 144 k-points, spin-polarised, 5 steps): 13 to 15 s each on 16 vCPUs (AMD EPYC).", "r²SCAN relaxation (10 atoms, 64 k-points, 5 steps): 15 s on 4 vCPUs (AMD EPYC).", "r²SCAN single point with band energies (10 atoms, 256 k-points, bands at 102 k-points): 9 s on 16 vCPUs (AMD EPYC).", "Together these used 17 vCPU-minutes."]}}